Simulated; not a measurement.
{"formula": "LaVO4", "space_group": "I4_1/amd", "property": "electronic permittivity and Born charges", "method": {"name": "HSE06 perturbation theory, with the ions held, on the structure from r²SCAN", "program": "dft", "known_error": "In our tests of HSE06 on 19 crystals without moments, the electronic permittivity was typically 2% from the measured one, and at worst 35% too low."}, "notes": ["The indices and the reflectance, at normal incidence, hold well below the gap and above the vibrations, and the polarisability is by Clausius and Mossotti's relation. A single permittivity is a mean over directions, and the single index and the reflectance follow from the mean electronic permittivity. The principal indices are listed lowest first, and the birefringence is their spread.", "Tensors have x along a and y in the plane of a and b, and a Born tensor is that of the atom at its site's listed position, with a row for each direction of the field.", "The structure's stability wasn't tested in HSE06.", "The remaining notes are on the crystal's structure and ground state.", "In our tests on thirteen oxides of pentavalent V, the gap in r²SCAN was from 13% narrower than the measured one to 30% wider, and more often wider."], "structure": {"origin_choice": 2, "cell": {"a": 7.468, "c": 6.542}, "sites": [["La", "4a", 0, 0.75, 0.125], ["V", "4b", 0, 0.25, 0.375], ["O", "16h", 0, 0.0731, 0.2087]], "relaxed_in": "r²SCAN", "starting_structure": "a calculated one from the Materials Project"}, "values": {"electronic_permittivity": 3.7, "refractive_index": 1.92, "principal_refractive_indices": [1.857, 1.857, 2.051], "birefringence": 0.194, "reflectance_below_the_gap": 0.1, "electronic_polarisability_Å3_per_formula_unit": 10.3, "electronic_permittivity_tensor": [[3.45, 0, 0], [0, 3.45, 0], [0, 0, 4.2]], "born_charges_e": [{"site": "La", "mean": 4.59, "tensor": [[4.27, 0, 0], [0, 4.27, 0], [0, 0, 5.24]]}, {"site": "V", "mean": 3.95, "tensor": [[3.44, 0, 0], [0, 3.44, 0], [0, 0, 4.98]]}, {"site": "O", "mean": -2.14, "tensor": [[-0.76, 0, 0], [0, -3.09, -1.19], [0, -1.25, -2.55]]}]}, "ground_state": {"method": "r²SCAN", "program": "dft", "energy_above_hull_meV_per_atom": 0, "magnetic_order": "none"}, "run_times": {"this_property": ["HSE06 single point (12 atoms, 3×3×3 k-mesh): 21 s on 16 vCPUs (AMD EPYC).", "HSE06 DFPT permittivity and Born charges with their ground state (12 atoms, 3×3×3 k-mesh): 81 s on 16 vCPUs (AMD EPYC).", "Together these used 27 vCPU-minutes."]}}